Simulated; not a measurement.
{"formula": "Ag6SnBi", "space_group": "P-6m2", "property": "electric field gradients and quadrupole couplings", "method": {"name": "r²SCAN", "program": "dft", "known_error": "In our tests on 74 crystals, 83 quadrupole couplings of various elements lay typically 10% from the measured ones, and within 25% four times in five, though small ones can be far off."}, "notes": ["The gradients are for atoms at rest. Vzz is the tensor's principal value of largest size. A coupling is the size of eQVzz/h, for the isotope's tabulated quadrupole moment Q (Stone, IAEA, INDC(NDS)-0833, 2021, and for Bi arXiv:2503.19488). A site's number counts its element's sites in the structure's order. The gradients are calculated with harder PAW data than usual, which can change the gradients at elements other than Bi by about a tenth.", "Spin–orbit coupling is left out, which can move the gradients at and beside Sn and Bi. In our tests it moved some heavy elements' by next to nothing, and Bi's in Bi₂Se₃ by over half.", "The remaining notes are on the crystal's structure and ground state.", "r²SCAN puts grey tin, the reference for Sn, about 0.1 eV per atom too far below white tin, the metal (against the real difference in Mehl et al., arXiv:2010.07168). So a metal's formation energy can be about 0.1 eV too high for each Sn atom, as our fit to measured intermetallics also finds, with a wide scatter. That changes its energy above the hull only where elemental Sn is a competing phase."], "caution": "Some of these results are doubtful; see the notes after them.", "structure": {"cell": {"a": 6.142, "c": 4.828}, "sites": [["Ag", "3j", 0.5101, 0.4899, 0], ["Ag", "3k", 0.8295, 0.1705, 0.5], ["Sn", "1a", 0, 0, 0], ["Bi", "1d", "1/3", "2/3", 0.5]], "relaxed_in": "r²SCAN", "starting_structure": "a calculated one from the Alexandria database"}, "values": {"sites": {"Ag1": {"Vzz_1e21_V_per_m2": 0.75, "asymmetry": 0.58}, "Ag2": {"Vzz_1e21_V_per_m2": -1.47, "asymmetry": 0.26}, "Sn": {"Vzz_1e21_V_per_m2": null}, "Bi": {"Vzz_1e21_V_per_m2": -12.4, "asymmetry": 0.0, "Vzz_axis": "along c", "isotope": "209Bi", "quadrupole_coupling_size_MHz": 127, "highest_NQR_line_MHz": 21.1}}}, "ground_state": {"method": "r²SCAN", "program": "dft", "energy_above_hull_meV_per_atom": 57, "magnetic_order": "none"}, "notes_on_the_results": {"notes": ["In 10²¹ V/m², Vzz comes out as −0.56 (asymmetry 0.00) at Sn. That isn't given as a value, since it changes much with the k-points.", "At Bi, a coarser mesh of k-points changes the gradient by 6%.", "By Löwdin's projections, Bi's p orbital along the axis of Vzz holds 1.32 electrons, and the two across it 1.24 each on average. These counts move charge from anions to cations, so they compare only between sites with like neighbours, and to about 0.03 electron. In our tests an imbalance of under 0.2 electron followed the gradient poorly.", "At Ag1 and Ag2, a coarser mesh of k-points may change the gradient by up to a quarter, or by 0.04 × 10²¹ V/m² where it is small."]}, "run_times": {"this_property": ["r²SCAN single point with electric field gradients (8 atoms, 3,332 k-points, 800 eV cutoff): 43 s on 16 vCPUs (AMD EPYC).", "r²SCAN single point with electric field gradients (8 atoms, 1,573 k-points, 800 eV cutoff): 2.5 min on 4 vCPUs (Intel Xeon).", "r²SCAN single point (8 atoms, 640 k-points): 47 s on 4 vCPUs (Intel Xeon).", "Together these used 25 vCPU-minutes."]}}